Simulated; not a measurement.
{"formula": "Li2Tl2NiF6", "space_group": "R-3m", "property": "effective masses", "method": {"name": "r²SCAN+U without spin–orbit coupling or phonons, as the bare bands' conductivity masses, averaged over each edge's carriers at 300 K", "program": "The DFT code and BoltzTraP2 26.3.1"}, "notes": ["A carrier's mass is the harmonic mean over directions.", "The distance to the next band is the least at one k-point, among the states within 0.1 eV of the edge.", "Spin–orbit coupling on its heavy atoms can change the masses markedly.", "The moments are held in their order, which a real crystal may have lost at 300 K. Another order, even of nearly the same energy, can halve or double a heavy mass.", "These masses can depend strongly on the U, and with the same U two codes differed by a quarter in one of our tests. Real carriers in such a crystal may hop as small polarons, which are left out.", "The remaining notes are on the crystal's structure and ground state.", "In our tests on five chlorides and bromides, the gap in r²SCAN with a U was up to 1.5 eV too narrow. We have tested no fluoride, whose gap may be several eV too narrow.", "With spin–orbit coupling a gap in r²SCAN+U is usually too narrow, so it needn't be nearer the real one than the gap without.", "r²SCAN+U can choose the wrong magnetic order, or give one to a crystal that really has none."], "caution": "Some of these results are doubtful; see the notes after them.", "structure": {"cell": {"a": 5.855, "c": 15.947}, "sites": [["Li", "6c", 0, 0, 0.4056], ["Tl", "6c", 0, 0, 0.2151], ["Ni", "3a", 0, 0, 0], ["F", "18h", 0.1581, 0.8419, 0.0772]], "relaxed_in": "r²SCAN+U (U = 2.4 eV on Ni)", "starting_structure": "a calculated one from the Alexandria database"}, "values": {"electron_mass_mₑ": 0.69, "electron_masses_by_direction_mₑ": {"in the ab plane": 0.75, "along c": 0.6}, "electron_density_of_states_mass_mₑ": 1.6, "effective_density_of_conduction_states_at_300_K_per_cm3": 4.9e+19, "distance_to_the_next_conduction_band_of_its_spin_eV": 0.59, "hole_mass_mₑ": 5.2, "hole_masses_by_direction_mₑ": {"in the ab plane": 3.6, "along c": 36}, "hole_density_of_states_mass_mₑ": 13, "effective_density_of_valence_states_at_300_K_per_cm3": 1.1e+21, "distance_to_the_next_valence_band_of_its_spin_eV": 0.01}, "ground_state": {"method": "r²SCAN+U", "program": "dft", "energy_above_hull_meV_per_atom": 75, "magnetic_order": "antiferromagnetic", "kind_of_order_is_decided_in_this_method": false}, "notes_on_the_results": {"notes": ["The magnetic cell is twice as large as the crystal's primitive cell. That folds the bands, so the next band can be the same one, brought from another wavevector.", "The remaining notes are on the crystal's structure and ground state.", "The magnetic order is undecided, since the lowest states are too close to rank with confidence.", "The gap depends on the order: in r²SCAN+U and on the same k-points, another state, with a net moment of 2.0 μB per formula unit, has a gap that is 0.15 eV narrower."], "on_the_method": {"known_error": "We have no test on magnets or on bands as narrow as its holes', whose masses depend strongly on the functional and the U, and whose real carriers often hop as small polarons."}}, "run_times": {"this_property": ["r²SCAN+U single point with band energies, 5 runs (22 atoms, 200 k-points, spin-polarised): from 12 s (bands at 28 k-points) to 1.9 min (bands at 320 k-points) on 16 vCPUs (Intel Xeon), summing to 4.8 min.", "BoltzTraP2, band interpolation and Boltzmann transport (22 atoms, 14 bands, 300 irreducible k-points): 8 s on 4 vCPUs (AMD EPYC).", "Together these used 78 vCPU-minutes."]}}